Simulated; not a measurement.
{"formula": "Cu3PO4", "space_group": "P-3m1", "property": "infrared spectrum", "method": {"name": "r²SCAN, from the harmonic vibrations at Γ and the Born charges", "program": "dft", "known_error": "In our tests of r²SCAN on 200 measured infrared and Raman lines of 41 crystals, half of the frequencies were within 1.6% and nine in ten within 7%, soft ones worst, but no intensity was compared with a measurement."}, "notes": ["By symmetry, the optical modes are 6A1g + 8Eg, seen in Raman spectra alone; 5A2u + 7Eu, seen in infrared spectra alone; and 2A1u + 2A2g, seen in neither.", "The lines are at their harmonic, transverse frequencies. Stability away from Γ wasn't calculated. Intensities are areas, averaged over directions and for a mole of the formula as it's written. A relative one has the largest as 100, and is null where symmetry forbids the line. Brackets give the direction of the field that is absorbed. Only the main shares of the kinetic energy are given. A line with no motion named may still stretch bonds.", "The remaining notes are on the crystal's structure and ground state.", "r²SCAN binds monovalent Cu in oxides too weakly against divalent Cu and the metal, by about 0.1 eV for each Cu atom in our test against measurement. So it makes Cu₂O unstable against CuO and Cu, though the real one is stable.", "r²SCAN puts Cu's and Ag's filled d levels too high, so such a compound's gap is typically 0.8 to 1.5 eV too narrow, and can close."], "caution": "Some of these results are doubtful; see the notes after them.", "values": {"infrared_active_lines": 12, "strongest_line_cm-1": 995, "its_intensity_km_per_mol": 3014, "total_intensity_km_per_mol": 4635, "highest_polar_longitudinal_frequency_cm-1": 1084, "lines": [{"frequency_cm-1": 6, "symmetry": "Eg", "relative_intensity": null, "raman_active": true, "kinetic_energy": "Cu 87%"}, {"frequency_cm-1": 67, "symmetry": "Eu (⊥ c)", "relative_intensity": 0, "raman_active": false, "kinetic_energy": "Cu 96%"}, {"frequency_cm-1": 71, "symmetry": "Eg", "relative_intensity": null, "raman_active": true, "kinetic_energy": "Cu 95%"}, {"frequency_cm-1": 78, "symmetry": "A1g", "relative_intensity": null, "raman_active": true, "kinetic_energy": "Cu 89%"}, {"frequency_cm-1": 79, "symmetry": "A2g", "relative_intensity": null, "raman_active": false, "kinetic_energy": "Cu 70%, O 30%"}, {"frequency_cm-1": 89, "symmetry": "Eu (⊥ c)", "relative_intensity": 7, "raman_active": false, "kinetic_energy": "Cu 57%, O 33%", "motion": "stretches Cu–O"}, {"frequency_cm-1": 92, "symmetry": "A1u", "relative_intensity": null, "raman_active": false, "kinetic_energy": "Cu 74%, O 26%"}, {"frequency_cm-1": 101, "symmetry": "Eg", "relative_intensity": null, "raman_active": true, "kinetic_energy": "Cu 70%, O 28%"}, {"frequency_cm-1": 103, "symmetry": "A2u (∥ c)", "relative_intensity": 6, "raman_active": false, "kinetic_energy": "O 44%, Cu 37%, P 20%", "motion": "shifts PO₄ groups"}, {"frequency_cm-1": 145, "symmetry": "Eu (⊥ c)", "relative_intensity": 1, "raman_active": false, "kinetic_energy": "O 53%, Cu 46%"}, {"frequency_cm-1": 149, "symmetry": "A1g", "relative_intensity": null, "raman_active": true, "kinetic_energy": "O 51%, P 27%, Cu 21%", "motion": "shifts PO₄ groups"}, {"frequency_cm-1": 151, "symmetry": "Eg", "relative_intensity": null, "raman_active": true, "kinetic_energy": "O 75%"}, {"frequency_cm-1": 191, "symmetry": "A1g", "relative_intensity": null, "raman_active": true, "kinetic_energy": "Cu 89%"}, {"frequency_cm-1": 191, "symmetry": "A2u (∥ c)", "relative_intensity": 0, "raman_active": false, "kinetic_energy": "Cu 97%"}, {"frequency_cm-1": 333, "symmetry": "A2g", "relative_intensity": null, "raman_active": false, "kinetic_energy": "O 70%, Cu 30%", "motion": "turns PO₄ groups"}, {"frequency_cm-1": 358, "symmetry": "A1u", "relative_intensity": null, "raman_active": false, "kinetic_energy": "O 74%, Cu 26%", "motion": "turns PO₄ groups"}, {"frequency_cm-1": 363, "symmetry": "Eu (⊥ c)", "relative_intensity": 8, "raman_active": false, "kinetic_energy": "O 61%, Cu 33%", "motion": "stretches Cu–O"}, {"frequency_cm-1": 364, "symmetry": "Eg", "relative_intensity": null, "raman_active": true, "kinetic_energy": "O 49%, Cu 35%, P 16%", "motion": "stretches Cu–O"}, {"frequency_cm-1": 394, "symmetry": "Eg", "relative_intensity": null, "raman_active": true, "kinetic_energy": "O 98%", "motion": "bends PO₄ groups"}, {"frequency_cm-1": 414, "symmetry": "Eu (⊥ c)", "relative_intensity": 3, "raman_active": false, "kinetic_energy": "O 98%", "motion": "bends PO₄ groups"}, {"frequency_cm-1": 532, "symmetry": "A2u (∥ c)", "relative_intensity": 6, "raman_active": false, "kinetic_energy": "O 73%, P 27%", "motion": "bends PO₄ groups"}, {"frequency_cm-1": 541, "symmetry": "A1g", "relative_intensity": null, "raman_active": true, "kinetic_energy": "O 76%, P 24%", "motion": "bends PO₄ groups"}, {"frequency_cm-1": 547, "symmetry": "Eu (⊥ c)", "relative_intensity": 7, "raman_active": false, "kinetic_energy": "O 69%, P 30%", "motion": "bends PO₄ groups"}, {"frequency_cm-1": 564, "symmetry": "Eg", "relative_intensity": null, "raman_active": true, "kinetic_energy": "O 75%, P 24%", "motion": "bends PO₄ groups"}, {"frequency_cm-1": 941, "symmetry": "A2u (∥ c)", "relative_intensity": 0, "raman_active": false, "kinetic_energy": "O 99%", "motion": "stretches P–O symmetrically"}, {"frequency_cm-1": 948, "symmetry": "A1g", "relative_intensity": null, "raman_active": true, "kinetic_energy": "O 98%", "motion": "stretches P–O symmetrically"}, {"frequency_cm-1": 977, "symmetry": "Eg", "relative_intensity": null, "raman_active": true, "kinetic_energy": "O 60%, P 40%", "motion": "stretches P–O antisymmetrically"}, {"frequency_cm-1": 995, "symmetry": "Eu (⊥ c)", "relative_intensity": 100, "raman_active": false, "kinetic_energy": "O 60%, P 40%", "motion": "stretches P–O antisymmetrically"}, {"frequency_cm-1": 1018, "symmetry": "A1g", "relative_intensity": null, "raman_active": true, "kinetic_energy": "O 60%, P 40%", "motion": "stretches P–O antisymmetrically"}, {"frequency_cm-1": 1037, "symmetry": "A2u (∥ c)", "relative_intensity": 14, "raman_active": false, "kinetic_energy": "O 59%, P 41%", "motion": "stretches P–O antisymmetrically"}]}, "structure": {"cell": {"a": 6.308, "c": 5.272}, "sites": [["Cu", "6i", 0.1332, 0.8668, 0.2343], ["P", "2d", "1/3", "2/3", 0.8076], ["O", "2d", "1/3", "2/3", 0.0991], ["O", "6i", 0.2018, 0.7982, 0.6999]], "relaxed_in": "r²SCAN", "starting_structure": "a calculated one from the Open Quantum Materials Database"}, "ground_state": {"method": "r²SCAN", "program": "dft", "energy_above_hull_meV_per_atom": 98, "magnetic_order": "none"}, "notes_on_the_results": {"notes": ["The Born charges, as means over directions and each element's atoms, are 1.20 for Cu, 3.81 for P and −1.85 for O.", "The lowest vibration at Γ, at 6 cm⁻¹, is too near zero to tell whether the crystal would distort."]}, "run_times": {"this_property": ["r²SCAN DFPT Γ-point phonons, permittivity and Born charges with their ground state (16 atoms, 150 k-points, 150-point k-mesh for the density and further k-points of its own for the field's response): 68 s on 16 vCPUs (AMD EPYC)."]}}